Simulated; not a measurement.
{"formula": "Cr2NiB2", "space_group": "Immm", "property": "refractive index and optical absorption", "method": {"name": "r²SCAN by independent particles, moved to HSE06's gap, without excitons, local fields, phonons or spin–orbit coupling", "program": "dft", "known_error": "We have no test on magnets, and in our tests on 54 other crystals with direct gaps over 1.2 eV, it missed the refractive index measured below the gap by 3% on average."}, "notes": ["HSE06 can open a false gap in a magnetic chalcogenide, pnictide or intermetallic compound of V, Cr, Fe, Co or Ni that is really a metal, or make a real gap far too wide: in one of our tests three times the measured one.", "The onsets share the error of HSE06's gap. In our tests on 44 magnetic insulators of 3d metals, HSE06 missed the measured gap, mostly an edge of absorption, by 0.7 eV on average, and was usually too wide.", "Coordinates of k are in the reciprocal axes of the conventional cell.", "The remaining notes are on the crystal's structure and ground state.", "r²SCAN puts the magnetic metals Cr, Fe and Co too low in energy beside many of their compounds, so one that has been made can seem unstable, most of all where that element is among its competing phases.", "r²SCAN can choose the wrong magnetic order, or give one to a crystal that really has none."], "caution": "Some of these results are doubtful; see the notes after them.", "values": {"refractive_index_at_long_wavelengths": 5.62, "electronic_permittivity": 31.5, "refractive_index_at_589_nm": 6.5, "refractive_index_at_589_nm_by_polarisation": {"along a": 6.18, "along b": 7.77, "along c": 5.57}, "birefringence_at_long_wavelengths": 0.958, "birefringence_at_589_nm": 2.201, "abbe_number": null, "onset_of_direct_absorption_at_1_per_μm_eV": 1.16, "onset_above_band_gap_eV": 0.4, "onset_of_direct_absorption_at_10_per_μm_eV": 1.21, "direct_absorption_at_589_nm_per_μm": 96, "efficiency_of_an_ideal_solar_cell_0.5_μm_thick_by_direct_absorption_percent": 18.2}, "structure": {"cell": {"a": 2.968, "b": 4.452, "c": 6.874}, "sites": [["Cr", "4i", 0, 0, 0.2989], ["Ni", "2b", 0, 0.5, 0.5], ["B", "4g", 0, 0.3065, 0]], "relaxed_in": "r²SCAN", "starting_structure": "a guess, made by putting other elements into another crystal's structure, and relaxing or resizing it with learned potentials"}, "ground_state": {"method": "r²SCAN", "program": "dft", "energy_above_hull_meV_per_atom": 7, "magnetic_order": "antiferromagnetic"}, "notes_on_the_results": {"notes": ["Every transition is moved up by 0.61 eV, which makes the least direct gap 1.16 eV, as in HSE06. The band gap in HSE06 is 0.76 eV, and without phonons nothing is absorbed between the two.", "The transition across r²SCAN's least direct gap, at a point near k = (0.11, 0.23, 1), is weak: its Kane energy 2|p|²/m is 0.25 eV, as a mean over polarisations (0.70 along a, 0.01 along b and 0.03 along c). The first transition at that point whose mean Kane energy is 1 eV or more lies 0.94 eV higher. But absorption is strong just above that gap, so the transition across the least direct gap doesn't describe the edge.", "The polarisations' onsets lie close together: their spread, from where one reaches 1 per μm to where all do, is 0.03 eV.", "Up to 8 eV, the mean ε₂, smoothed, has peaks of 37 at 1.4 eV, 47 at 2.1 eV and 7.4 at 7.5 eV.", "Light of 589 nm lies above the direct gap, so the index there is the real part of a complex one, which we haven't tested and which can change fast with the wavelength. The mean index doesn't rise from 656 nm to 486, where it is 6.46 and 5.21, so it has no Abbe number.", "Sunlight (AM1.5G) offers 57.0 mA/cm² above the band gap of 0.76 eV, of which a film 500 nm thick on a mirror, with no reflection at its front, absorbs 41.9 by direct transitions. With only the radiative loss of a perfect absorber with that gap, a film's efficiency would be 18.2%. With so indirect a gap a real film also absorbs with a phonon's help, as silicon does, and could be far more efficient. That is as uncertain as the absorption near the edge.", "The shift exceeds the gap that it corrects, so the strength of the absorption near the edge is uncertain. Where that absorption is strong, the index is uncertain too, even at long wavelengths. In a magnet one shift for all transitions is crude, and those within an ion's own shell, which colour many such crystals, are missing.", "The remaining notes are on the crystal's structure and ground state.", "Learned potentials relaxed some other structures of this formula and put them higher, and DFT didn't calculate them, so one may still be lower.", "Calculated moments can open a gap as narrow as this crystal's in one that is really a metal, as r²SCAN's do in TaSe₂, though a real gap may also be wider."]}, "run_times": {"this_property": ["HSE06 single point with band energies (5 atoms, 135 k-points, bands at 12 k-points, spin-polarised): 17 s on 16 vCPUs (AMD EPYC).", "HSE06 single point (5 atoms, 135 k-points, spin-polarised): 34 s on 16 vCPUs (AMD EPYC).", "r²SCAN single point with independent-particle optics, 2 runs (5 atoms, 864 k-points, spin-polarised): 75 s (1 k-point for the optics, 22 empty bands) and 6.2 min (28 empty bands) on 4 vCPUs (AMD EPYC).", "Together these used 43 vCPU-minutes."]}}